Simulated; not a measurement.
{"formula": "Nb4VW3", "space_group": "Pmmm", "property": "magnetic moments under pressure", "method": {"name": "r²SCAN, from cells of slightly less and more volume with the shape and atoms relaxed, at 0 K", "program": "dft", "known_error": "In our tests of r²SCAN on three strongly magnetic metals, the net moment's fall with pressure was within 12% of the measured one in two of them, but three times too small in YFe₂, and in 29 crystals whose d ln m/d ln V was 1 or more, another meta-GGA found no magnetic order in half, and typically differed by a factor of two in the rest."}, "notes": ["The values leave out spin–orbit coupling.", "The remaining notes are on the crystal's structure and ground state.", "A non-collinear magnetic order, of which none was calculated, may be lower.", "r²SCAN can give a metal moments that are too large, or that the real one lacks, and can choose the wrong order."], "caution": "The crystal's structure or ground state is in some doubt; see the notes after the results.", "values": {"log_moment_slope_with_log_volume": 4.12, "hydrostatic_bulk_modulus_GPa": 207}, "structure": {"cell": {"a": 3.224, "b": 4.553, "c": 9.104}, "sites": [["Nb", "1a", 0, 0, 0], ["Nb", "1c", 0, 0, 0.5], ["Nb", "2r", 0, 0.5, 0.25], ["V", "1f", 0.5, 0.5, 0], ["W", "1h", 0.5, 0.5, 0.5], ["W", "2s", 0.5, 0, 0.2465]], "relaxed_in": "r²SCAN", "starting_structure": "a calculated one from the Alexandria database"}, "ground_state": {"method": "r²SCAN", "program": "dft", "energy_above_hull_meV_per_atom": 45, "magnetic_order": "antiferromagnetic", "kind_of_order_is_decided_in_this_method": false}, "notes_on_the_results": {"notes": ["With 2% less and more volume (steps of 0.02 in ln V), and the shape and atoms relaxed, in the same magnetic order, the pressure changes by +4.30 and −3.99 GPa, which is a bulk modulus of 207 GPa. Each 1% of volume changes a by 0.32%, b by 0.33% and c by 0.35%.", "The integral of the spin density's size, which is 0.26 μB per atom, changes by −8.48% when squeezed and by +8.01% when stretched, so d ln m/d ln V is 4.12.", "The remaining notes are on the crystal's structure and ground state.", "The magnetic order is undecided, since the lowest states are too close to rank with confidence."]}, "run_times": {"this_property": ["r²SCAN relaxation in a fixed cell, 8 runs (16 atoms, 320 k-points, spin-polarised): from 23 s (1 step) to 3.2 min (3 steps) on 16 vCPUs, summing to 10 min."]}}